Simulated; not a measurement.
{"fragment": "SiI", "formula": "SiI", "covered_by": "Si*, 19 in the cell, or 16.9 a nm²", "face": "Mo(110)", "about": "Part of a network of reactions for the thermal atomic layer deposition of Mo on itself. The slab was cut from the crystal at rev-vdW-DF2's lattice (a = 3.149 Å), and is 6.7 Å thick, with its lowest 50% of atoms held. In rev-vdW-DF2's tests of this slab with Cl, CO and an adatom, a finer k-mesh than the energies' moved an energy of adsorption by up to 0.03 eV (1.5%), a wider cell (where the site was the same) by 0.02 eV (0.8%), and more held layers by 0.02 eV (0.9%), where the percentages are of those energies' mean size. ", "method": "Plane-wave PAW DFT in our DFT code. rev-vdW-DF2 made the structures and vibrations, from starts that learned potentials proposed, and r²SCAN+rVV10, optB88-vdW and RPBE are single points on those structures. optB88-vdW is close kin to rev-vdW-DF2, so their agreement shows little. RPBE has no dispersion, so it binds large fragments too weakly, to the slab and to each other. A star marks what is adsorbed. Energies are electronic, with no zero-point energy unless they say so. PET-MAD ran with D3 dispersion. The slab is Mo64, with its lowest 32 atoms held, in a cell of 1.12 nm² by 25 Å, with a dipole correction. Its k-mesh is 2×2 shifted for structures and 3×3 for energies, which are extrapolated from a Gaussian smearing of 0.2 eV. Each energy had a search for lower electronic states. rev-vdW-DF2's also tested for a magnet, and the other methods have spin only where it found one. In a bond or a structure the slab's atoms are marked (s) and the layer's (l), and z is from the slab's highest atom under the layer alone. Atoms count as bonded within 1.22 times the sum of their covalent radii plus 0.1 Å, and hollows of different stacking aren't told apart. Wavenumbers are with the slab held still, so by the reduced mass the stretch of a bond to one of its atoms is too low, by up to about half where that atom is much the lighter. The layer is held still too, so the stretch of a heavy atom's bond to one of its light atoms can be several times too low. The layer serves as the surface. Its atoms stay near their places in the lowest arrangement found in which all touch the slab, and none of the slab's moves by over about 1.8 Å. Each energy is taken against that layer alone. Whatever the equation names is added to the whole layer. Whether such a layer would form, or last at a process's temperature, isn't tested here.", "the_layer_alone_in_rev-vdW-DF2": {"copies_by_their_bonds": {"Si to 3 Mo": 14, "no bond to the slab": 2, "Si to 4 Mo": 2, "Si to 1 Mo": 1}, "contacts_of_bonding_length_between_copies": {"Si–Si": 34}}, "known_errors": ["Against 9 binding energies of H, O and small molecules on Ru, Rh and Ir, derived from measurements, the mean absolute error was 0.33 eV (29% of the mean size) in rev-vdW-DF2, 0.49 (43%) in r²SCAN+rVV10, 0.33 (29%) in optB88-vdW and 0.29 (25%) in RPBE. In rev-vdW-DF2, all of them were too strong. RPBE's error is mostly that of NH₃ and two alkanes, which it binds too weakly or not at all. In rev-vdW-DF2, 7 differences between them of over 0.2 eV (0.61 on average) were 25% off, and 100% had the right sign. So rev-vdW-DF2 missed our pass mark (0.2 eV and 25%, with differences under 50% off and 85% right in sign). Trends between faces are barely tested. No measured case had a halogen, a precursor or a large ligand, or was on Mo or a compound.", "That check is of clean faces. Among spectators only two values were checked, water's binding among O on Ru and CO's barrier to burning among O on Rh (with 0.44 of a layer, against the measured 0.5), and the mean absolute error was 0.18 eV (20% of the mean size) in rev-vdW-DF2, 0.33 (37%) in r²SCAN+rVV10, 0.18 (21%) in optB88-vdW and 0.27 (30%) in RPBE. These are too few for a pass.", "A lower arrangement may exist. A fragment that is no step's reactant has seldom had such a start.", "Of 161 random states and tops on covered faces, a search twice as long from another seed found one lower by over 0.1 eV for 29 (18%), by 1.12 eV at most, and only a higher one for 25. It found one for 1 of the 2 that had none.", "In 14 random cases with no spin in the narrower cells, VASP's r²SCAN+rVV10 gave the saddles' heights over their two ends within 0.008 eV of this program's on average (1.0% of their mean size), and 0.04 eV at worst."], "search": "The learned potential PET-MAD relaxed 40 starts, and then 16 changes to the lowest. Another learned potential relaxed the lowest again, with more starts. DFT relaxed 5 of the proposed structures.", "reaction": "SiH4(g) + HI(g) → SiI* + 2.5 H2(g)", "its_energy_eV": {"covered": {"rev-vdW-DF2": -1.23, "r²SCAN+rVV10": -1.07, "optB88-vdW": -1.19, "RPBE": -0.71, "range": "0.52 eV, 50% of their mean size (0.16 eV without RPBE)", "signs": "agree"}, "clean": {"rev-vdW-DF2": -2.52, "r²SCAN+rVV10": -2.68, "optB88-vdW": -2.45, "RPBE": -2.08}}, "rise_from_the_clean_face_eV": {"rev-vdW-DF2": 1.29, "r²SCAN+rVV10": 1.61, "optB88-vdW": 1.26, "RPBE": 1.37, "range": "0.35 eV, 25% of their mean size (0.35 eV without RPBE)", "signs": "agree"}, "in_rev-vdW-DF2": {"bonded": "Si to 3 Si", "bonded_on_the_clean_face": "Si to 4 Mo", "bonds_to_the_slab_Å": {"Si1–Si(l)": [2.35, 2.4, 2.41]}, "own_bonds_Å": {"Si1–I2": 2.49}, "bader_charge_e": -0.04, "bader_charges_e": {"Si1": 0.41, "I2": -0.45}, "work_function_eV": {"the_layer_alone": 4.85, "with_it": 4.99}, "wavenumbers_cm-1": "24 33 91 262 322 376", "structure_Å": "Si1 0.00 0.00 3.55; I2 1.43 0.72 5.46; Si(l) 0.96 -1.39 1.85; Si(l) -0.02 1.49 1.74; Si(l) -2.38 -0.35 3.78"}, "notes_on_the_results": {"doubts": ["SiI* moves an atom of the slab or the layer by 0.85 Å, so it doesn't simply lie on the face as that was cut."]}, "run_times": ["a search for a fragment's layers with the learned potential PET-MAD (89 atoms): 1,412 s on 16 vCPUs (AMD EPYC).", "anneals by molecular dynamics, and relaxations with a learned potential, and not DFT (83 atoms): 107 s on one shared H100.", "relaxations with a learned potential, and not DFT, 2 runs (83 to 85 atoms): 2 to 7 s each on one shared H100.", "rev-vdW-DF2 relaxation of a slab in our DFT code, 10 runs (83 to 85 atoms): 49 to 242 s each on 16 vCPUs (AMD EPYC, Intel Xeon).", "rev-vdW-DF2 single point on a slab in our DFT code, with a search for lower electronic states, 4 runs (83 to 85 atoms): 28 to 1,250 s each on 16 vCPUs (AMD EPYC, Intel Xeon).", "a search for a fragment's poses with the learned potential PET-MAD (85 atoms): 204 s on 16 vCPUs (Intel Xeon).", "r²SCAN+rVV10 single point on a slab in our DFT code, with a search for lower electronic states, 2 runs (83 to 85 atoms): 182 to 208 s each on 16 vCPUs (AMD EPYC).", "optB88-vdW single point on a slab in our DFT code, with a search for lower electronic states, 2 runs (83 to 85 atoms): 69 to 79 s each on 16 vCPUs (AMD EPYC, Intel Xeon).", "RPBE single point on a slab in our DFT code, with a search for lower electronic states, 2 runs (83 to 85 atoms): 47 to 54 s each on 16 vCPUs (AMD EPYC, Intel Xeon).", "rev-vdW-DF2 force constants of an adsorbate by finite differences in our DFT code (85 atoms): 222 s on 16 vCPUs (AMD EPYC)."]}